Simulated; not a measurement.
{"formula": "Sr2CdI6", "space_group": "P-31m", "property": "relaxed structure and formation energy", "method": {"name": "r²SCAN+rVV10", "program": "our DFT code", "known_error": "On layered crystals in our tests, it missed measured formation enthalpies by 0.08 eV per atom and volumes by 1.9% on average. Its competing phases and elements may have used any of our builds. Put on one zero, their energies agreed within 0.13 meV per atom in nine of ten, but about one magnetic run in fifty ended in another state."}, "notes": ["A learned potential took the relaxation's first steps, and DFT finished it. No distortion of lower symmetry was looked for, except any that an order of spins or orbitals brings, so the crystal may be unstable against one.", "The values with spin–orbit coupling rest on a further run, with no atom moved. All the others leave it out. In our tests on six compounds, our DFT code and VASP differed by 0.01 eV per atom on average in the coupling's effect on the formation energy.", "The hull is built from a list of measured and predicted phases of these elements, in the same method. Most of those were relaxed by a learned potential and then loosely by DFT, which in a few left the potential's cell as it was.", "The formation energy is relative to fcc Sr (ferromagnetic in r²SCAN+rVV10, unlike the real metal; the moments lower that metal by about 8 meV per Sr atom), hcp Cd and solid I₂.", "Our list of phases has no other structure of this formula, so none was compared.", "The gap of a halide in r²SCAN+rVV10 is typically 25 to 35% too narrow, by our tests.", "With spin–orbit coupling a gap in r²SCAN+rVV10 is usually too narrow, so it needn't be nearer the real one than the gap without."], "structure": {"cell": {"a": 7.921, "c": 7.033}, "sites": [["Sr", "2c", "1/3", "2/3", 0], ["Cd", "1a", 0, 0, 0], ["I", "6k", 0.3097, 0, 0.2536]], "relaxed_in": "r²SCAN+rVV10", "before_relaxation": {"source": "a calculated one, made by putting other elements into a structure from the Materials Project or the Crystallography Open Database and relaxing it with the learned potential PET-OMat", "space_group": "P-31m", "cell": {"a": 8.105, "c": 7.479}, "sites": [["Sr", "2c", "1/3", "2/3", 0], ["Cd", "1a", 0, 0, 0], ["I", "6k", 0.3092, 0, 0.2362]]}}, "values": {"formation_energy_eV_per_atom": -1.502, "energy_above_hull_meV_per_atom": 31, "cohesive_energy_eV_per_atom": 3.05, "band_gap_eV": 2.85, "gap_is_direct": true, "least_direct_gap_eV": 2.85, "density_g_per_cm3": 4.56, "volume_Å3_per_atom": 42.46, "magnetic_order": "none", "formation_energy_with_spin_orbit_eV_per_atom": -1.485, "band_gap_with_spin_orbit_eV": 2.6, "least_direct_gap_with_spin_orbit_eV": 2.6, "dimensions_of_bonding": 2, "is_polar": false, "nearest_neighbours_Å": {"Cd–I": 3.03, "Sr–I": 3.27}, "neighbours": {"Sr": "6 I at 3.27 Å [SrI₆ octahedron, angles 83 to 93°]", "Cd": "6 I at 3.03 Å [CdI₆ octahedron]", "I": "1 Cd at 3.03 Å and 2 Sr at 3.27 Å"}, "lowest_mixture_of_other_formulas": [{"formula": "SrI2", "space_group": "Pnma", "share_of_atoms": 0.667, "formation_energy_eV_per_atom": -1.944, "structure_is_from": "the Materials Project"}, {"formula": "CdI2", "space_group": "P6_3mc", "share_of_atoms": 0.333, "formation_energy_eV_per_atom": -0.71, "structure_is_from": "the Materials Project"}], "energy_above_that_mixture_meV_per_atom": 31}, "notes_on_the_results": {"notes": ["Through its 6 I, Sr shares edges with 3 Sr and 3 Cd. Through its 6 I, Cd shares edges with 6 Sr.", "The strongest bonds, judged by their lengths, form layers, and the shortest contact between those is I–I at 4.25 Å.", "No moments survive from a start with parallel spins.", "The band gap is direct, at Γ."]}, "run_times": {"relaxation_and_ground_state": ["Our DFT code, r²SCAN+rVV10 single point, 2 runs (9 atoms): 8 s (3×3×3 k-mesh) and 18 s (36 k-points, spin-polarised) on 4 vCPUs (Intel Xeon).", "Our DFT code, r²SCAN+rVV10 relaxation (9 atoms, 36 k-points, 6 steps): 20 s on 4 vCPUs (Intel Xeon).", "Our DFT code, r²SCAN+rVV10 relaxation (9 atoms, 150 k-points, 2 steps): 6 s on 16 vCPUs (Intel Xeon).", "Our DFT code, r²SCAN+rVV10 single point with band energies, 3 runs (9 atoms, 36 k-points): from 11 s (bands at 15 k-points) to 20 s (bands at 38 k-points) on 4 vCPUs (Intel Xeon), summing to 48 s.", "Our DFT code, r²SCAN+rVV10+SOC single point with band energies, 2 runs (9 atoms, 3×3×3 k-mesh): 11 s (bands at 9 k-points) and 15 s (with a search for the band edges over many further k-points) on 16 vCPUs (Intel Xeon).", "Together these used 15 vCPU-minutes."]}}